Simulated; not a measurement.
{"formula": "Mg3Ni7As4", "space_group": "C2/m", "property": "Bader charges", "method": {"name": "r²SCAN, with Bader's analysis of the density", "program": "our DFT code", "known_error": "In our tests on over 100 crystals, our DFT code's and VASP's mean charges of an element differed by 0.01 e in the median, and by about 0.3 e at most, in perchlorates, where our DFT code's match a calculation with all the electrons."}, "notes": ["Sites are numbered by element in the order of the structure's list, and are given only where an element's atoms differ by 0.05 e or more.", "A Bader charge is not an oxidation state: in a salt it's usually smaller, and in an alloy it also counts how the atoms share the space.", "Our own script averages the atoms' charges, and gives any maximum of the density on a bond between two like atoms of a non-metal or metalloid to those atoms.", "Electrons between the atoms, as in an electride, count as an atom's unless the density has a maximum there."], "structure": {"cell": {"a": 14.17, "b": 3.76, "c": 8.722, "beta": 124.22}, "sites": [["Mg", "2a", 0, 0, 0], ["Mg", "4i", 0.3367, 0, 0.3514], ["Ni", "2c", 0, 0, 0.5], ["Ni", "4i", 0.1683, 0, 0.4239], ["Ni", "4i", 0.3091, 0, 0.9818], ["Ni", "4i", 0.487, 0, 0.7129], ["As", "4i", 0.1085, 0, 0.8201], ["As", "4i", 0.3317, 0, 0.7371]], "relaxed_in": "r²SCAN", "starting_structure": "a calculated one from the Alexandria database"}, "values": {"mean_charges_e": {"Mg": 1.65, "Ni": -0.23, "As": -0.84}, "charges_of_unlike_sites_e": {"Ni1": -0.48, "Ni2": -0.23, "Ni3": -0.08, "Ni4": -0.25, "As1": -0.78, "As2": -0.89}, "mean_basin_volumes_Å3": {"Mg": 5.6, "Ni": 13.6, "As": 20.0}}, "ground_state": {"method": "r²SCAN", "program": "our DFT code", "energy_above_hull_meV_per_atom": 19, "magnetic_order": "none"}, "run_times": {"this_property": ["Our DFT code, r²SCAN single point with Bader charges (14 atoms, 480 k-points): 48 s on 16 vCPUs (AMD EPYC)."]}}